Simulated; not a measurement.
{"formula": "Rb2TlHoF6", "space_group": "I4/m", "property": "band gap", "method": {"name": "HSE06, without phonons or spin–orbit coupling, but for the values that name the coupling", "program": "Our DFT code (and our DFT code for the ground state's spin–orbit coupling)", "known_error": "In our tests on ten halides of Tl or Pb, HSE06 without spin–orbit coupling missed the measured gap by 0.3 eV on average, either way."}, "notes": ["HSE06's band edges were sought on its k-mesh, at points where the ground state's bands lie at or near their edges, and where its own levels pointed to a narrower gap. So a place that symmetry doesn't fix is usually taken from those bands, and is only rough.", "Real 4f levels can lie within the gap, and absorb light below it.", "In our tests on five halides of Tl or Pb, HSE06's gap with the coupling was 0.4 to 1.0 eV narrower than the measured one.", "Coordinates of k are in the reciprocal axes of the conventional cell.", "The remaining notes are on the crystal's structure and ground state.", "Ho is calculated as trivalent, with its 4f electrons held in the core, so their moment and levels are left out. Its PAW file is pslibrary's, regenerated with an added f projector that was set by agreement with VASP."], "structure": {"cell": {"a": 6.532, "c": 9.638}, "sites": [["Rb", "4d", 0, 0.5, 0.25], ["Tl", "2a", 0, 0, 0], ["Ho", "2b", 0, 0, 0.5], ["F", "4e", 0, 0, 0.2762], ["F", "8h", 0.1996, 0.3639, 0]], "relaxed_in": "r²SCAN", "starting_structure": "a calculated one, made by putting other elements into a structure from the Materials Project or the Crystallography Open Database and relaxing it with the learned potential PET-OMat"}, "values": {"band_gap_eV": 6.14, "gap_type": "indirect", "valence_top_at": "zone-boundary point k = (0.5, 0, 0.5)", "conduction_bottom_at": "near k = (0, 0, 0.6)", "least_direct_gap_eV": 6.21, "least_direct_gap_at": "zone-boundary point k = (0.5, 0, 0.5)", "band_gap_with_spin_orbit_eV": 5.86, "least_direct_gap_with_spin_orbit_eV": 5.88}, "ground_state": {"method": "r²SCAN", "program": "Our DFT code, and our DFT code for spin–orbit coupling", "energy_above_hull_meV_per_atom": 32, "band_gap_eV": 5.41, "band_gap_with_spin_orbit_eV": 5.13, "magnetic_order_without_4f_moments": "none"}, "notes_on_the_results": {"notes": ["The gap with spin–orbit coupling is HSE06's, less the 0.28 eV that the coupling takes from the gap in r²SCAN on this structure. That is only an estimate. The least direct gap with it is estimated in the same way. HSE06 itself wasn't run with the coupling, which the build that ran it can't add with 4f electrons in the core.", "The remaining notes are on the crystal's structure and ground state.", "The earlier builds can't add it with PAW files that hold 4f electrons in the core. The two runs' gaps are 5.12 eV with the coupling and 5.40 eV without it, and the gap that is given adds that change to the ground state's own."]}, "run_times": {"this_property": ["Our DFT code, HSE06 single point with band energies (10 atoms, 3×3×3 k-mesh, bands at 6 k-points): 39 s on 16 vCPUs (Intel Xeon)."]}}